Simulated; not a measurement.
{"material": "amorphous Be₁O₀.₆₁N₀.₂₆ on InSb", "family": "amorphous insulators on silicon, germanium and other cubic channels", "design": {"channel": "InSb", "host": "Be", "guest": null, "share": 0.3, "nitrogen": 0.3}, "what": "one periodic stack of amorphous Be₁O₀.₆₁N₀.₂₆ and InSb(001), with two interfaces", "formula": "Be126In48N36O84Sb40", "method": "A stack is periodic, with two abrupt interfaces on InSb(001), and has no native oxide, interlayer, hydrogen or fixed charge. Both of the channel's faces end in In. The insulator has just enough extra anions to take the electrons of the faces' cut bonds. The insulator was melted and quenched between the faces by the learned potential PET-MAD, with every mass set to 25 u, under restraints that keep the channel whole, its back bonds free of anions, the anions apart and the film unpolarised. Then r²SCAN relaxed it for up to about eight steps at one k-point, with the channel's inner planes held, and lined up the two sides by the potentials at their atoms. The insulator's edges are medians over 6 cells of the glass alone, which PET-MAD quenched and r²SCAN relaxed. They are from PBE0 with 1/ε∞ of exact exchange, in one snapshot of PET-MAD's zero-point and 300 K vibrations. The channel's edges are HSE06's at r²SCAN's lattice, with the valence edge raised as spin–orbit coupling raises r²SCAN's. The code is our DFT code, but for the channel's lattice and spin–orbit shift and the glass's ε∞, which are VASP's.", "check_against_measurements": {"summary": "This method failed its check, against internal photoemission from one group on 12 channels and photoemission from seven groups on silicon. Between channels, a change in the insulator's conduction edge over the channel's valence edge was 0.68 eV off (root mean square), where 0.5 was allowed and predicting no change gives 0.70. A change of insulator was 0.69 eV off for electrons, against 0.64, and 0.87 for holes, against 0.92. Without silica, both were about twice as far off as predicting no change. Against internal photoemission, the conduction edges of insulators other than silica lay 0.5 eV too low on silicon, on average, and 0.5 eV too high on germanium. Barriers for holes were 0.7 eV too high on average, and Al₂O₃'s and HfO₂'s on silicon 0.9 to 2.3 eV too high. Nine of the alloy channels weren't compared, SiGe among them. The channel's gap, which the barrier for electrons subtracts, is unchecked, as are the density, the permittivity and the bonds.", "properties": {}}, "caveats": ["The potential feels no long-range field, and it sets where the ions near the interface end up, and so the interface's dipole. Melting eight pairs again in r²SCAN moved their mean barriers by up to 0.7 eV, and the standard errors leave that out.", "A stack has a gap if r²SCAN gives it over 0.3 eV at its one k-point. The others are averaged in, and the mean is unsound if they are the majority.", "By our own rule, a cell is partly crystallised if its cations' strongest Bragg peak is over half a perfect crystal's. Glassy ones have 0.15 to 0.4 of it, and some lie between.", "The hybrid's gaps of these glasses can miss those of real films by about 2 eV either way. Silica's is 9.9 eV against a measured 8.9 (Afanas'ev and Stesmans, 2000)."], "caution": "Some of these results are doubtful; see the notes after them.", "this_stack": {"electron_barrier_ev": 4.989, "hole_barrier_ev": 1.579, "r2scan_gap_at_one_k_point_ev": 0.891}, "mean_of_all_stacks": {"electron_barrier_ev": 4.282, "hole_barrier_ev": 2.287, "percent_with_a_gap": 90.0}, "partly_crystallised": false, "strongest_bragg_peak_of_the_cations": 0.117, "mean_atom_of_the_channel_faces": {"bonds_to_insulator_anions": 1.875, "bonds_to_insulator_cations": 0.188, "bonds_along_the_face": 0.0, "share_with_under_four_bonds": 0.25}, "largest_force_left_ev_angstrom": 0.07, "quench_ps": 14.7, "structure_from_learned_potential": {"lattice_angstrom": [[13.113, 0.0, 0.0], [0.0, 13.113, 0.0], [0.0, 0.0, 30.845]], "sites_fractional": [["In", 0.0644, 0.0456, 0.5279], ["In", 0.2447, 0.2787, 0.515], ["In", 0.9943, 0.5337, 0.5359], ["In", 0.2635, 0.7437, 0.5295], ["In", 0.4702, 0.9855, 0.5214], ["In", 0.728, 0.2216, 0.5406], ["In", 0.4796, 0.4582, 0.5111], ["In", 0.7367, 0.7691, 0.5449], ["Sb", 0.1025, 0.4013, 0.4748], ["Sb", 0.3635, 0.1271, 0.4728], ["Sb", 0.1307, 0.8735, 0.4781], ["Sb", 0.3777, 0.6219, 0.4734], ["Sb", 0.6431, 0.3554, 0.476], ["Sb", 0.8804, 0.1256, 0.4862], ["Sb", 0.6287, 0.8767, 0.4776], ["Sb", 0.8618, 0.6435, 0.4832], ["In", 0.996, 0.251, 0.4259], ["In", 0.2466, 0.9958, 0.4218], ["In", 0.9974, 0.7493, 0.4254], ["In", 0.2462, 0.4998, 0.4225], ["In", 0.5004, 0.2459, 0.4235], ["In", 0.7557, 0.0044, 0.4261], ["In", 0.5054, 0.7531, 0.4238], ["In", 0.7569, 0.5043, 0.4255], ["Sb", 0.125, 0.125, 0.372], ["Sb", 0.375, 0.375, 0.372], ["Sb", 0.125, 0.625, 0.372], ["Sb", 0.375, 0.875, 0.372], ["Sb", 0.625, 0.125, 0.372], ["Sb", 0.875, 0.375, 0.372], ["Sb", 0.625, 0.625, 0.372], ["Sb", 0.875, 0.875, 0.372], ["In", 0.0, 0.0, 0.3188], ["In", 0.25, 0.25, 0.3188], ["In", 0.0, 0.5, 0.3188], ["In", 0.25, 0.75, 0.3188], ["In", 0.5, 0.0, 0.3188], ["In", 0.75, 0.25, 0.3188], ["In", 0.5, 0.5, 0.3188], ["In", 0.75, 0.75, 0.3188], ["Sb", 0.125, 0.375, 0.2657], ["Sb", 0.375, 0.125, 0.2657], ["Sb", 0.125, 0.875, 0.2657], ["Sb", 0.375, 0.625, 0.2657], ["Sb", 0.625, 0.375, 0.2657], ["Sb", 0.875, 0.125, 0.2657], ["Sb", 0.625, 0.875, 0.2657], ["Sb", 0.875, 0.625, 0.2657], ["In", 0.0, 0.25, 0.2126], ["In", 0.25, 0.0, 0.2126], ["In", 0.0, 0.75, 0.2126], ["In", 0.25, 0.5, 0.2126], ["In", 0.5, 0.25, 0.2126], ["In", 0.75, 0.0, 0.2126], ["In", 0.5, 0.75, 0.2126], ["In", 0.75, 0.5, 0.2126], ["Sb", 0.125, 0.125, 0.1594], ["Sb", 0.375, 0.375, 0.1594], ["Sb", 0.125, 0.625, 0.1594], ["Sb", 0.375, 0.875, 0.1594], ["Sb", 0.625, 0.125, 0.1594], ["Sb", 0.875, 0.375, 0.1594], ["Sb", 0.625, 0.625, 0.1594], ["Sb", 0.875, 0.875, 0.1594], ["In", 0.9941, 0.0027, 0.1062], ["In", 0.2421, 0.2585, 0.106], ["In", 0.0075, 0.4916, 0.1064], ["In", 0.234, 0.7642, 0.1073], ["In", 0.4977, 0.0025, 0.1079], ["In", 0.7362, 0.266, 0.1057], ["In", 0.5025, 0.4977, 0.1062], ["In", 0.7617, 0.7382, 0.1056], ["Sb", 0.1304, 0.383, 0.0452], ["Sb", 0.3713, 0.1318, 0.0575], ["Sb", 0.1169, 0.8866, 0.0488], ["Sb", 0.355, 0.6204, 0.0594], ["Sb", 0.6215, 0.3888, 0.0456], ["Sb", 0.8546, 0.1272, 0.0544], ["Sb", 0.6134, 0.8606, 0.0565], ["Sb", 0.8868, 0.6114, 0.052], ["In", 0.0017, 0.2346, 0.007], ["In", 0.2631, 0.0028, 0.001], ["In", 0.0287, 0.7257, 0.0003], ["In", 0.2511, 0.5359, 0.9878], ["In", 0.4902, 0.2497, 0.0003], ["In", 0.6812, 0.0328, 0.0135], ["In", 0.4254, 0.7948, 0.0204], ["In", 0.7508, 0.5176, 0.9901], ["O", 0.8441, 0.6297, 0.8975], ["Be", 0.2031, 0.1893, 0.8457], ["Be", 0.1256, 0.163, 0.6564], ["N", 0.866, 0.105, 0.6392], ["Be", 0.3206, 0.9062, 0.7514], ["N", 0.2814, 0.8987, 0.6981], ["Be", 0.2261, 0.4011, 0.9159], ["O", 0.2419, 0.9448, 0.7928], ["O", 0.3654, 0.3486, 0.848], ["Be", 0.9359, 0.5107, 0.633], ["O", 0.3641, 0.3633, 0.5401], ["Be", 0.2661, 0.0868, 0.6365], ["O", 0.6536, 0.4826, 0.8642], ["N", 0.866, 0.2842, 0.8986], ["N", 0.0312, 0.5176, 0.5989], ["O", 0.8155, 0.2964, 0.6455], ["O", 0.1605, 0.4385, 0.8764], ["O", 0.3256, 0.2428, 0.7394], ["Be", 0.8408, 0.6993, 0.9389], ["Be", 0.8857, 0.0633, 0.6884], ["Be", 0.8786, 0.0417, 0.7707], ["Be", 0.5142, 0.1975, 0.6955], ["O", 0.8386, 0.8959, 0.6045], ["O", 0.7616, 0.0362, 0.762], ["Be", 0.6432, 0.1025, 0.8724], ["O", 0.9608, 0.6621, 0.7452], ["Be", 0.6351, 0.4121, 0.9097], ["O", 0.9407, 0.0916, 0.7315], ["Be", 0.5923, 0.2686, 0.6258], ["Be", 0.8292, 0.8592, 0.7045], ["O", 0.8775, 0.8918, 0.8827], ["N", 0.6896, 0.8161, 0.9081], ["N", 0.0349, 0.1696, 0.9472], ["O", 0.5601, 0.9522, 0.9435], ["Be", 0.1762, 0.7178, 0.7637], ["N", 0.6598, 0.1499, 0.8246], ["Be", 0.3129, 0.4771, 0.6618], ["Be", 0.5518, 0.5473, 0.8936], ["O", 0.4477, 0.5735, 0.87], ["Be", 0.1314, 0.4521, 0.6122], ["O", 0.6742, 0.9772, 0.6295], ["Be", 0.04, 0.4356, 0.8561], ["N", 0.7561, 0.7071, 0.6047], ["O", 0.6055, 0.5951, 0.6284], ["Be", 0.1045, 0.2434, 0.5862], ["Be", 0.5351, 0.3519, 0.762], ["O", 0.7678, 0.3151, 0.7318], ["Be", 0.4778, 0.6463, 0.8327], ["O", 0.7013, 0.4827, 0.7752], ["Be", 0.2992, 0.9184, 0.5868], ["Be", 0.4946, 0.8008, 0.6689], ["Be", 0.3508, 0.721, 0.7928], ["N", 0.2666, 0.2068, 0.6517], ["O", 0.6182, 0.6912, 0.7568], ["O", 0.0044, 0.7939, 0.5985], ["O", 0.5892, 0.1288, 0.9793], ["O", 0.1225, 0.1904, 0.7097], ["O", 0.3529, 0.3696, 0.6285], ["Be", 0.1565, 0.686, 0.9184], ["Be", 0.6803, 0.0501, 0.7986], ["Be", 0.1665, 0.9614, 0.6916], ["Be", 0.8375, 0.008, 0.8833], ["O", 0.4954, 0.4694, 0.5775], ["N", 0.1995, 0.799, 0.9046], ["N", 0.1524, 0.5946, 0.7345], ["N", 0.9605, 0.767, 0.8216], ["Be", 0.0111, 0.7746, 0.6559], ["Be", 0.2433, 0.7329, 0.8605], ["O", 0.0163, 0.9968, 0.5924], ["Be", 0.6879, 0.2667, 0.8232], ["Be", 0.7919, 0.3867, 0.7707], ["Be", 0.0593, 0.291, 0.7178], ["Be", 0.3585, 0.518, 0.7905], ["O", 0.6257, 0.9698, 0.716], ["Be", 0.6563, 0.9288, 0.9146], ["Be", 0.9536, 0.5835, 0.8911], ["Be", 0.366, 0.6693, 0.6503], ["Be", 0.2691, 0.0717, 0.8998], ["O", 0.7213, 0.0225, 0.8942], ["Be", 0.675, 0.7146, 0.9353], ["O", 0.5372, 0.4626, 0.9293], ["Be", 0.5833, 0.4019, 0.689], ["Be", 0.1432, 0.9116, 0.7648], ["O", 0.0971, 0.8075, 0.7552], ["O", 0.438, 0.9501, 0.84], ["Be", 0.3238, 0.2464, 0.9218], ["O", 0.1161, 0.9985, 0.7339], ["Be", 0.9515, 0.574, 0.7886], ["Be", 0.7362, 0.5528, 0.894], ["O", 0.4192, 0.8188, 0.9088], ["O", 0.4012, 0.5598, 0.6561], ["Be", 0.4014, 0.4026, 0.5847], ["Be", 0.7182, 0.0473, 0.7123], ["N", 0.7616, 0.4432, 0.9299], ["O", 0.0451, 0.9409, 0.9315], ["O", 0.1852, 0.8879, 0.585], ["O", 0.0719, 0.9349, 0.8495], ["O", 0.5343, 0.7483, 0.8427], ["Be", 0.1566, 0.1916, 0.9427], ["Be", 0.8531, 0.7057, 0.8257], ["N", 0.537, 0.0155, 0.579], ["O", 0.4916, 0.2136, 0.6445], ["Be", 0.7995, 0.5518, 0.7657], ["Be", 0.6596, 0.4328, 0.8191], ["Be", 0.6364, 0.7271, 0.6234], ["Be", 0.4592, 0.0047, 0.6201], ["N", 0.5588, 0.5178, 0.7108], ["N", 0.4273, 0.4212, 0.7708], ["Be", 0.1648, 0.0081, 0.8323], ["N", 0.437, 0.1579, 0.8108], ["N", 0.0817, 0.3927, 0.7413], ["Be", 0.2086, 0.8165, 0.6734], ["O", 0.784, 0.3346, 0.8182], ["Be", 0.0804, 0.2466, 0.8208], ["Be", 0.8759, 0.4059, 0.9115], ["Be", 0.7623, 0.1813, 0.6422], ["O", 0.2887, 0.765, 0.7567], ["Be", 0.3843, 0.2546, 0.6451], ["N", 0.6248, 0.3853, 0.6378], ["O", 0.9323, 0.0805, 0.8908], ["Be", 0.1523, 0.5619, 0.7903], ["O", 0.1422, 0.178, 0.5469], ["O", 0.4669, 0.1081, 0.7211], ["O", 0.9211, 0.0001, 0.8132], ["O", 0.6239, 0.7837, 0.6702], ["O", 0.4298, 0.7487, 0.6271], ["Be", 0.0342, 0.6115, 0.7091], ["Be", 0.3079, 0.8276, 0.9278], ["O", 0.6362, 0.6351, 0.902], ["O", 0.9564, 0.5197, 0.6849], ["O", 0.4391, 0.9267, 0.7557], ["Be", 0.1514, 0.5595, 0.8662], ["N", 0.0359, 0.2014, 0.6229], ["Be", 0.6263, 0.0755, 0.6032], ["Be", 0.7537, 0.3112, 0.9161], ["Be", 0.4987, 0.9898, 0.717], ["Be", 0.4334, 0.4077, 0.935], ["Be", 0.3154, 0.918, 0.8344], ["O", 0.2511, 0.4941, 0.8047], ["Be", 0.9325, 0.2394, 0.6467], ["Be", 0.6884, 0.7309, 0.7148], ["O", 0.1427, 0.6443, 0.9675], ["O", 0.9621, 0.4676, 0.8932], ["O", 0.2472, 0.9806, 0.8717], ["N", 0.6733, 0.1875, 0.6004], ["Be", 0.4073, 0.1618, 0.7589], ["Be", 0.676, 0.251, 0.7171], ["Be", 0.6365, 0.7399, 0.869], ["Be", 0.463, 0.071, 0.8496], ["O", 0.0605, 0.6408, 0.886], ["N", 0.8925, 0.7766, 0.6762], ["O", 0.1051, 0.867, 0.6611], ["Be", 0.9714, 0.0991, 0.615], ["Be", 0.363, 0.9416, 0.6636], ["Be", 0.5494, 0.0687, 0.9385], ["Be", 0.2443, 0.3924, 0.8342], ["N", 0.4361, 0.2811, 0.9377], ["O", 0.3774, 0.8525, 0.5554], ["Be", 0.8348, 0.7845, 0.6293], ["Be", 0.7326, 0.5932, 0.6214], ["N", 0.5633, 0.2976, 0.718], ["Be", 0.3455, 0.5583, 0.8958], ["Be", 0.0067, 0.0494, 0.844], ["Be", 0.1174, 0.9512, 0.621], ["O", 0.2488, 0.6208, 0.8843], ["N", 0.3227, 0.4716, 0.9337], ["O", 0.165, 0.688, 0.8164], ["O", 0.8445, 0.6012, 0.8064], ["Be", 0.115, 0.6109, 0.617], ["Be", 0.7038, 0.7584, 0.7833], ["O", 0.2004, 0.5242, 0.6414], ["O", 0.1573, 0.0443, 0.6508], ["O", 0.8959, 0.453, 0.7599], ["N", 0.8108, 0.5042, 0.6329], ["Be", 0.8324, 0.5459, 0.6821], ["Be", 0.9729, 0.4285, 0.7188], ["Be", 0.1347, 0.9016, 0.8942], ["Be", 0.3719, 0.2305, 0.842], ["O", 0.1907, 0.2898, 0.8217], ["O", 0.812, 0.9711, 0.6887], ["Be", 0.1759, 0.4673, 0.729], ["O", 0.3005, 0.1745, 0.877], ["Be", 0.0176, 0.4172, 0.7861], ["Be", 0.2449, 0.2181, 0.7055], ["Be", 0.518, 0.5704, 0.6678], ["O", 0.7484, 0.6749, 0.9705], ["O", 0.6413, 0.2898, 0.9078], ["Be", 0.8408, 0.3035, 0.6958], ["Be", 0.5348, 0.2328, 0.9102], ["N", 0.5263, 0.1154, 0.8921], ["O", 0.743, 0.76, 0.8324], ["Be", 0.6916, 0.9224, 0.7559], ["N", 0.43, 0.6234, 0.7831], ["Be", 0.1174, 0.7884, 0.5883], ["Be", 0.86, 0.7019, 0.718], ["Be", 0.2487, 0.3114, 0.6253], ["O", 0.2651, 0.7107, 0.6726], ["N", 0.7688, 0.6114, 0.7164], ["O", 0.2163, 0.2906, 0.9338], ["N", 0.0472, 0.5215, 0.8147], ["Be", 0.6109, 0.9171, 0.6712], ["N", 0.486, 0.9321, 0.6637], ["O", 0.6214, 0.9459, 0.7981], ["Be", 0.9603, 0.8881, 0.8359], ["N", 0.7593, 0.816, 0.7435], ["O", 0.5824, 0.8071, 0.5846], ["Be", 0.9406, 0.1941, 0.9112], ["O", 0.1677, 0.6851, 0.5784], ["Be", 0.7489, 0.3979, 0.6367], ["Be", 0.7767, 0.8271, 0.8735], ["O", 0.4484, 0.7393, 0.7081], ["N", 0.3388, 0.0052, 0.6174], ["N", 0.3558, 0.888, 0.9749], ["Be", 0.0143, 0.0528, 0.9286], ["Be", 0.3422, 0.3614, 0.74], ["O", 0.9555, 0.3003, 0.6941], ["N", 0.5768, 0.3321, 0.8122], ["Be", 0.4774, 0.5207, 0.7487], ["Be", 0.1826, 0.6241, 0.6839], ["O", 0.2788, 0.4253, 0.7068], ["Be", 0.3333, 0.7707, 0.7109], ["O", 0.9319, 0.7708, 0.9494], ["Be", 0.501, 0.6924, 0.7483], ["Be", 0.5037, 0.9371, 0.7967], ["Be", 0.9505, 0.8958, 0.5952], ["N", 0.1038, 0.125, 0.8333], ["Be", 0.6011, 0.9206, 0.5966], ["Be", 0.5505, 0.2052, 0.8145], ["O", 0.7043, 0.1548, 0.6894], ["Be", 0.8797, 0.3104, 0.8464], ["Be", 0.0583, 0.0952, 0.7313], ["Be", 0.6578, 0.5641, 0.7363], ["O", 0.2335, 0.0959, 0.9461], ["Be", 0.4577, 0.8952, 0.9415], ["O", 0.9922, 0.3275, 0.8264], ["Be", 0.0561, 0.7009, 0.8402], ["Be", 0.7988, 0.9864, 0.6358], ["Be", 0.955, 0.8658, 0.9224], ["O", 0.0759, 0.6676, 0.6619], ["Be", 0.999, 0.7583, 0.7721], ["O", 0.3392, 0.7862, 0.8354], ["Be", 0.4622, 0.8002, 0.5866], ["Be", 0.4582, 0.3762, 0.8196], ["Be", 0.4457, 0.8188, 0.8602], ["O", 0.1657, 0.3465, 0.5944], ["Be", 0.5793, 0.4807, 0.6115]]}, "structure_after_r2scan": {"lattice_angstrom": [[13.113, 0.0, 0.0], [0.0, 13.113, 0.0], [0.0, 0.0, 30.845]], "sites_fractional": [["In", 0.0574, 0.0373, 0.5281], ["In", 0.2393, 0.28, 0.5185], ["In", 0.0242, 0.5761, 0.5434], ["In", 0.2679, 0.7502, 0.5197], ["In", 0.4695, 0.9802, 0.5231], ["In", 0.7302, 0.2141, 0.5426], ["In", 0.4813, 0.4572, 0.5137], ["In", 0.7443, 0.7723, 0.5511], ["Sb", 0.1025, 0.4085, 0.4781], ["Sb", 0.3672, 0.132, 0.4766], ["Sb", 0.1362, 0.8829, 0.4738], ["Sb", 0.3857, 0.6184, 0.4709], ["Sb", 0.6463, 0.3569, 0.4779], ["Sb", 0.8814, 0.1251, 0.4856], ["Sb", 0.6319, 0.8756, 0.4805], ["Sb", 0.8715, 0.6505, 0.487], ["In", 0.0, 0.2563, 0.4279], ["In", 0.2563, 0.0071, 0.4212], ["In", 0.9989, 0.7517, 0.4263], ["In", 0.2458, 0.4977, 0.4232], ["In", 0.5033, 0.2484, 0.4248], ["In", 0.7546, 0.0034, 0.4271], ["In", 0.5104, 0.7561, 0.4241], ["In", 0.762, 0.5088, 0.4286], ["Sb", 0.125, 0.125, 0.372], ["Sb", 0.375, 0.375, 0.372], ["Sb", 0.125, 0.625, 0.372], ["Sb", 0.375, 0.875, 0.372], ["Sb", 0.625, 0.125, 0.372], ["Sb", 0.875, 0.375, 0.372], ["Sb", 0.625, 0.625, 0.372], ["Sb", 0.875, 0.875, 0.372], ["In", 0.0, 0.0, 0.3188], ["In", 0.25, 0.25, 0.3188], ["In", 0.0, 0.5, 0.3188], ["In", 0.25, 0.75, 0.3188], ["In", 0.5, 0.0, 0.3188], ["In", 0.75, 0.25, 0.3188], ["In", 0.5, 0.5, 0.3188], ["In", 0.75, 0.75, 0.3188], ["Sb", 0.125, 0.375, 0.2657], ["Sb", 0.375, 0.125, 0.2657], ["Sb", 0.125, 0.875, 0.2657], ["Sb", 0.375, 0.625, 0.2657], ["Sb", 0.625, 0.375, 0.2657], ["Sb", 0.875, 0.125, 0.2657], ["Sb", 0.625, 0.875, 0.2657], ["Sb", 0.875, 0.625, 0.2657], ["In", 0.0, 0.25, 0.2126], ["In", 0.25, 0.0, 0.2126], ["In", 0.0, 0.75, 0.2126], ["In", 0.25, 0.5, 0.2126], ["In", 0.5, 0.25, 0.2126], ["In", 0.75, 0.0, 0.2126], ["In", 0.5, 0.75, 0.2126], ["In", 0.75, 0.5, 0.2126], ["Sb", 0.125, 0.125, 0.1594], ["Sb", 0.375, 0.375, 0.1594], ["Sb", 0.125, 0.625, 0.1594], ["Sb", 0.375, 0.875, 0.1594], ["Sb", 0.625, 0.125, 0.1594], ["Sb", 0.875, 0.375, 0.1594], ["Sb", 0.625, 0.625, 0.1594], ["Sb", 0.875, 0.875, 0.1594], ["In", 0.9926, 0.0035, 0.1051], ["In", 0.2448, 0.255, 0.1056], ["In", 0.0075, 0.4913, 0.1057], ["In", 0.2367, 0.7611, 0.1074], ["In", 0.4997, 0.0005, 0.1081], ["In", 0.7399, 0.2615, 0.1048], ["In", 0.5034, 0.4972, 0.1064], ["In", 0.765, 0.7356, 0.1055], ["Sb", 0.1309, 0.3791, 0.0455], ["Sb", 0.3742, 0.1285, 0.0573], ["Sb", 0.1193, 0.8843, 0.0498], ["Sb", 0.3547, 0.6141, 0.0599], ["Sb", 0.6232, 0.3869, 0.047], ["Sb", 0.8532, 0.122, 0.0514], ["Sb", 0.6154, 0.8551, 0.058], ["Sb", 0.8892, 0.6115, 0.0511], ["In", 0.0039, 0.2298, 0.0052], ["In", 0.2661, 0.996, 0.0016], ["In", 0.0335, 0.7253, 0.9998], ["In", 0.2515, 0.5264, 0.9885], ["In", 0.4944, 0.2481, 0.001], ["In", 0.6805, 0.0206, 0.0107], ["In", 0.4302, 0.786, 0.0213], ["In", 0.7516, 0.5127, 0.9906], ["O", 0.8482, 0.6212, 0.9012], ["Be", 0.2073, 0.1812, 0.8463], ["Be", 0.1277, 0.1541, 0.6571], ["N", 0.8617, 0.0805, 0.6341], ["Be", 0.3251, 0.9109, 0.7528], ["N", 0.283, 0.8939, 0.7007], ["Be", 0.2312, 0.3939, 0.9177], ["O", 0.2465, 0.939, 0.7937], ["O", 0.3693, 0.3412, 0.8513], ["Be", 0.9328, 0.4963, 0.6352], ["O", 0.3625, 0.3652, 0.5406], ["Be", 0.2648, 0.0753, 0.6369], ["O", 0.6588, 0.4747, 0.8661], ["N", 0.8701, 0.2772, 0.9016], ["N", 0.0302, 0.5032, 0.6028], ["O", 0.824, 0.2821, 0.646], ["O", 0.1647, 0.4321, 0.8793], ["O", 0.3287, 0.2334, 0.7398], ["Be", 0.8427, 0.694, 0.9411], ["Be", 0.8849, 0.0509, 0.6851], ["Be", 0.8825, 0.0328, 0.7689], ["Be", 0.5144, 0.1883, 0.6975], ["O", 0.8386, 0.8753, 0.6015], ["O", 0.7652, 0.0267, 0.7621], ["Be", 0.646, 0.0945, 0.8739], ["O", 0.96, 0.6544, 0.7494], ["Be", 0.6395, 0.405, 0.9114], ["O", 0.9406, 0.0834, 0.7282], ["Be", 0.5933, 0.2553, 0.6276], ["Be", 0.8327, 0.8485, 0.705], ["O", 0.8789, 0.8882, 0.8836], ["N", 0.6924, 0.8104, 0.91], ["N", 0.0412, 0.1616, 0.9473], ["O", 0.5672, 0.9478, 0.9481], ["Be", 0.1772, 0.7141, 0.7701], ["N", 0.6631, 0.1392, 0.8259], ["Be", 0.3103, 0.469, 0.6647], ["Be", 0.5568, 0.541, 0.8955], ["O", 0.4521, 0.567, 0.8725], ["Be", 0.1348, 0.436, 0.6073], ["O", 0.6749, 0.9622, 0.6294], ["Be", 0.0438, 0.4281, 0.8596], ["N", 0.7553, 0.6925, 0.6081], ["O", 0.6047, 0.5818, 0.6313], ["Be", 0.1036, 0.2289, 0.5857], ["Be", 0.5387, 0.3416, 0.7641], ["O", 0.7741, 0.3017, 0.7336], ["Be", 0.482, 0.6381, 0.8344], ["O", 0.7045, 0.4697, 0.7768], ["Be", 0.3006, 0.9041, 0.5879], ["Be", 0.4947, 0.7918, 0.6696], ["Be", 0.353, 0.7117, 0.7951], ["N", 0.2654, 0.196, 0.6522], ["O", 0.6146, 0.6975, 0.759], ["O", 0.0087, 0.7781, 0.6], ["O", 0.5902, 0.125, 0.9812], ["O", 0.1237, 0.1833, 0.7104], ["O", 0.3552, 0.356, 0.6289], ["Be", 0.1614, 0.6798, 0.9206], ["Be", 0.6849, 0.04, 0.7992], ["Be", 0.1651, 0.9541, 0.693], ["Be", 0.8399, 0.003, 0.8863], ["O", 0.4981, 0.4595, 0.5799], ["N", 0.2043, 0.7931, 0.9076], ["N", 0.152, 0.5865, 0.74], ["N", 0.9612, 0.7584, 0.8248], ["Be", 0.0148, 0.7644, 0.6579], ["Be", 0.2462, 0.7264, 0.8627], ["O", 0.0194, 0.9821, 0.5927], ["Be", 0.6922, 0.2563, 0.8243], ["Be", 0.7971, 0.3745, 0.7728], ["Be", 0.0641, 0.2847, 0.7198], ["Be", 0.3613, 0.5092, 0.7926], ["O", 0.6289, 0.9596, 0.7166], ["Be", 0.6609, 0.9231, 0.9171], ["Be", 0.9578, 0.5759, 0.8942], ["Be", 0.3736, 0.6643, 0.6585], ["Be", 0.2738, 0.0642, 0.9009], ["O", 0.7246, 0.018, 0.8981], ["Be", 0.6776, 0.709, 0.9368], ["O", 0.5433, 0.4572, 0.9321], ["Be", 0.5848, 0.3885, 0.6909], ["Be", 0.1459, 0.9052, 0.7663], ["O", 0.0976, 0.801, 0.7587], ["O", 0.443, 0.942, 0.8412], ["Be", 0.3292, 0.2409, 0.9222], ["O", 0.117, 0.9917, 0.7355], ["Be", 0.9527, 0.5688, 0.7932], ["Be", 0.7411, 0.5464, 0.8953], ["O", 0.4257, 0.8149, 0.911], ["O", 0.3996, 0.5501, 0.6595], ["Be", 0.4022, 0.3954, 0.5863], ["Be", 0.7219, 0.0363, 0.712], ["N", 0.7657, 0.4356, 0.9319], ["O", 0.0484, 0.934, 0.9323], ["O", 0.1887, 0.8675, 0.5874], ["O", 0.076, 0.9273, 0.8504], ["O", 0.5376, 0.7402, 0.845], ["Be", 0.163, 0.1843, 0.9435], ["Be", 0.8528, 0.6984, 0.8275], ["N", 0.5367, 0.0065, 0.5807], ["O", 0.4926, 0.2016, 0.6466], ["Be", 0.8014, 0.5424, 0.7692], ["Be", 0.6607, 0.4233, 0.8212], ["Be", 0.6357, 0.7143, 0.6258], ["Be", 0.4594, 0.9965, 0.6215], ["N", 0.5607, 0.5057, 0.7128], ["N", 0.4299, 0.4114, 0.7734], ["Be", 0.1688, 0.001, 0.834], ["N", 0.4389, 0.1504, 0.8121], ["N", 0.0841, 0.3848, 0.7449], ["Be", 0.2129, 0.8134, 0.6735], ["O", 0.7899, 0.3222, 0.8202], ["Be", 0.0855, 0.2411, 0.8227], ["Be", 0.8809, 0.3981, 0.9147], ["Be", 0.7694, 0.166, 0.6414], ["O", 0.2885, 0.7533, 0.7597], ["Be", 0.3851, 0.2424, 0.6458], ["N", 0.6269, 0.3712, 0.6398], ["O", 0.936, 0.0744, 0.8911], ["Be", 0.1541, 0.5526, 0.7936], ["O", 0.139, 0.1664, 0.5459], ["O", 0.4688, 0.0978, 0.7226], ["O", 0.9287, 0.9919, 0.8111], ["O", 0.6229, 0.7731, 0.672], ["O", 0.428, 0.7397, 0.6282], ["Be", 0.0322, 0.6017, 0.7149], ["Be", 0.3132, 0.8217, 0.9296], ["O", 0.6412, 0.6282, 0.904], ["O", 0.9585, 0.5117, 0.688], ["O", 0.4434, 0.9186, 0.7571], ["Be", 0.1548, 0.5532, 0.8692], ["N", 0.0351, 0.1919, 0.6239], ["Be", 0.6298, 0.0627, 0.6036], ["Be", 0.7574, 0.303, 0.9179], ["Be", 0.5028, 0.9811, 0.7181], ["Be", 0.4391, 0.4021, 0.9363], ["Be", 0.3199, 0.9101, 0.8355], ["O", 0.254, 0.4875, 0.8077], ["Be", 0.9459, 0.254, 0.6471], ["Be", 0.6866, 0.7221, 0.7178], ["O", 0.1473, 0.6391, 0.9701], ["O", 0.9681, 0.4599, 0.8978], ["O", 0.2514, 0.9729, 0.873], ["N", 0.6745, 0.1764, 0.6017], ["Be", 0.4102, 0.1531, 0.7603], ["Be", 0.6812, 0.2384, 0.7185], ["Be", 0.6404, 0.733, 0.8704], ["Be", 0.4666, 0.0634, 0.8506], ["O", 0.0639, 0.6343, 0.8897], ["N", 0.8963, 0.7644, 0.6775], ["O", 0.1063, 0.8576, 0.6634], ["Be", 0.9704, 0.0878, 0.6153], ["Be", 0.3649, 0.9331, 0.6652], ["Be", 0.5522, 0.0639, 0.9403], ["Be", 0.2491, 0.3853, 0.8365], ["N", 0.4409, 0.2756, 0.9387], ["O", 0.3793, 0.8435, 0.5554], ["Be", 0.8369, 0.7659, 0.6318], ["Be", 0.7313, 0.5793, 0.6247], ["N", 0.5681, 0.2849, 0.7206], ["Be", 0.3498, 0.5525, 0.8979], ["Be", 0.0106, 0.0418, 0.8429], ["Be", 0.1194, 0.9369, 0.6218], ["O", 0.2524, 0.6145, 0.8877], ["N", 0.3283, 0.4649, 0.9358], ["O", 0.1674, 0.6841, 0.8213], ["O", 0.8442, 0.5913, 0.8105], ["Be", 0.1021, 0.5677, 0.6371], ["Be", 0.7015, 0.7562, 0.7855], ["O", 0.2002, 0.4991, 0.6401], ["O", 0.1563, 0.034, 0.6513], ["O", 0.8992, 0.4436, 0.7632], ["N", 0.8102, 0.491, 0.637], ["Be", 0.834, 0.5371, 0.6852], ["Be", 0.9747, 0.4203, 0.7219], ["Be", 0.1392, 0.8943, 0.8951], ["Be", 0.3737, 0.2235, 0.8432], ["O", 0.1961, 0.283, 0.8238], ["O", 0.8127, 0.9577, 0.6882], ["Be", 0.1783, 0.4588, 0.7323], ["O", 0.3033, 0.1671, 0.8786], ["Be", 0.0183, 0.4116, 0.7893], ["Be", 0.2472, 0.2084, 0.7063], ["Be", 0.5175, 0.5561, 0.6698], ["O", 0.7494, 0.6707, 0.9729], ["O", 0.6453, 0.2827, 0.91], ["Be", 0.8454, 0.2868, 0.6973], ["Be", 0.5393, 0.2263, 0.9114], ["N", 0.5289, 0.1079, 0.8938], ["O", 0.744, 0.7532, 0.8347], ["Be", 0.6973, 0.9131, 0.756], ["N", 0.4332, 0.6147, 0.785], ["Be", 0.1165, 0.7726, 0.5818], ["Be", 0.8575, 0.6954, 0.7219], ["Be", 0.2506, 0.3005, 0.6252], ["O", 0.265, 0.7066, 0.676], ["N", 0.7691, 0.6011, 0.7197], ["O", 0.2224, 0.2838, 0.936], ["N", 0.0489, 0.5158, 0.8187], ["Be", 0.6133, 0.9053, 0.6723], ["N", 0.4878, 0.9226, 0.6647], ["O", 0.6271, 0.9345, 0.7989], ["Be", 0.9646, 0.8813, 0.8356], ["N", 0.7668, 0.8051, 0.7452], ["O", 0.5817, 0.7949, 0.5859], ["Be", 0.9457, 0.1869, 0.9116], ["O", 0.1503, 0.6802, 0.5545], ["Be", 0.7509, 0.3837, 0.6391], ["Be", 0.7791, 0.8223, 0.8747], ["O", 0.4445, 0.7269, 0.7077], ["N", 0.3385, 0.9933, 0.6183], ["N", 0.362, 0.8823, 0.9771], ["Be", 0.0188, 0.0455, 0.928], ["Be", 0.345, 0.3522, 0.7421], ["O", 0.9612, 0.2999, 0.6948], ["N", 0.5805, 0.3228, 0.8149], ["Be", 0.4809, 0.5107, 0.7515], ["Be", 0.1821, 0.6384, 0.696], ["O", 0.2799, 0.417, 0.7098], ["Be", 0.3323, 0.7681, 0.7147], ["O", 0.932, 0.7685, 0.9511], ["Be", 0.5013, 0.6845, 0.7492], ["Be", 0.5091, 0.9269, 0.798], ["Be", 0.9531, 0.8803, 0.5953], ["N", 0.1077, 0.118, 0.8343], ["Be", 0.5959, 0.9084, 0.5986], ["Be", 0.5533, 0.1964, 0.8157], ["O", 0.7132, 0.1445, 0.6897], ["Be", 0.8845, 0.302, 0.849], ["Be", 0.0581, 0.0874, 0.7305], ["Be", 0.6651, 0.5402, 0.7354], ["O", 0.2383, 0.0881, 0.9473], ["Be", 0.464, 0.8903, 0.944], ["O", 0.9974, 0.3212, 0.83], ["Be", 0.0576, 0.6941, 0.8438], ["Be", 0.7984, 0.969, 0.6341], ["Be", 0.9567, 0.861, 0.9225], ["O", 0.0798, 0.6568, 0.6684], ["Be", 0.9992, 0.7511, 0.7752], ["O", 0.3427, 0.7787, 0.8377], ["Be", 0.4616, 0.7856, 0.5868], ["Be", 0.4611, 0.366, 0.8216], ["Be", 0.4499, 0.8114, 0.8619], ["O", 0.1703, 0.3299, 0.5908], ["Be", 0.5822, 0.4678, 0.6138]]}, "definitions": "The barrier for holes is the channel's valence edge less the insulator's, and that for electrons is the insulator's conduction edge less the channel's. By our own rule, the glass's valence edge passes over one filled level for every 20 anions, which in oxides usually puts it 0.2 to 0.7 eV under the highest, and with nitrogen can put it further. Its conduction edge passes over up to as many empty levels that are spread over fewer than ten atoms.", "notes_on_the_results": {"caveats": ["The channel has next to no gap in this calculation, and any that the real one has would lower the barrier for electrons."]}, "run_times": ["r²SCAN and HSE06 on the channel's crystal in our DFT code (8 atoms): 59 s on 16 vCPUs (AMD EPYC).", "melt, quench and vibrations of the glass with PET-MAD, 6 runs (161 atoms): 1,662 to 3,516 s each on 4 vCPUs (AMD EPYC, Intel Xeon).", "r²SCAN relaxation of the glass in our DFT code, 6 runs (161 atoms): 75 to 212 s each on 16 vCPUs (AMD EPYC).", "levels of the glass in our DFT code, once with HSE06 and twice with dielectric-dependent PBE0, 6 runs (161 atoms): 147 to 275 s each on 16 vCPUs (AMD EPYC).", "melt and quench of the insulator on the channel with PET-MAD, 10 runs (334 atoms): 760 to 2,169 s each on 16 vCPUs (AMD EPYC, Intel Xeon).", "r²SCAN relaxation of the stack in our DFT code, 10 runs (334 atoms): 250 to 619 s each on 16 vCPUs (AMD EPYC, Intel Xeon)."]}